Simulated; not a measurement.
{"step": "Si–N + H₂ → Si–H + H–N", "site": "one of the stack's own Si–N bonds", "place": "0.3 Å into the amorphous SiO₂ from interface 1, the Si face, (0001), of 4H-SiC under nitrided SiO₂", "stack": "nitrided SiO₂ on the polar faces of 4H-SiC", "series": ["the reactions of one bond (at Si171–N189, one of the stack's own Si–N bonds) in a stack of nitrided SiO₂ on the polar faces of 4H-SiC, by the reagent", "the step X–Y + H₂ → X–H + H–Y (X and Y are the bond's own atoms), at the bonds of one interface in a stack of nitrided SiO₂ on the polar faces of 4H-SiC, at interface 1, the Si face, (0001), of 4H-SiC under nitrided SiO₂"], "model": "The clean cell has 283 atoms and is 11.1 × 11.1 Å in the plane. It repeats 15 Å of 4H-SiC and 12 Å of amorphous SiO₂, with no vacuum. In the plane the 4H-SiC has r²SCAN's lattice constant (a = 3.078 Å). The film is one small, fully bonded network of about 2.3 g/cm³, which stands in for the glass. It has five N atoms near interface 1, but its band edges and permittivity are taken as the pure oxide's. Interface 1 has six Si–O and five Si–N bonds to the film, with one C adatom on three Si. Interface 2 has three C–Si and three C–O bonds to the film, with eight threefold N atoms in place of C. The cell is one of 48 networks that were annealed by switching bonds under a model of springs, with three H atoms on chosen sorts of site. The learned potential PET-MAD relaxed the lowest, and r²SCAN chose among eight for a low energy, a clean gap, a small field in the channel and a usual density. The cell was aged until 47 anneals and pushes with PET-MAD proposed nothing that r²SCAN put 0.01 eV lower. r²SCAN then relaxed its atoms and its period. A real interface has many local structures, and this is only one.", "method": "Plane-wave PAW DFT in our DFT code, with waves that fade out about a cutoff of 510 eV and end at 561, the one k-point (¼, ¼, ¼) and 0.01 eV of Gaussian smearing. A model of springs sketched routes for this step, with its possible partners and the sides from which they meet. PET-MAD and another learned potential followed those, and proposed 3 routes. The meta-GGA r²SCAN took a single point at each one's top, and relaxed the ends of each, with all atoms free in a fixed lattice. It ran a climbing-image nudged elastic band of five inner images on 2 of them, and the one with about the lowest top is given, with a preference for the named bonds and for low ends. The screened hybrid HSE06 then relaxed that route's ends and band again. The values in the double range-separated hybrid HISS are single points on HSE06's structures. The values in r²SCAN+rVV10 and the GGA RPBE are single points on r²SCAN's structures. The periodic images of each stage's fitted dipole are removed by this study's own model of layered dielectrics. Every functional's start, top and end were solved with a search for lower electronic states. This is one step at one site of one model, and another mechanism can be lower. The energies have no vibrations, tunnelling or temperature.", "known_errors": "Against 10 measured activation energies of H₂'s reaction with dangling bonds and of the H's loss, with zero-point terms, HSE06 was 0.35 eV off on average (16% of their size). That missed our marks, but beat predicting no change between like cases. The others' mean misses were: HISS 0.36 eV (17%), r²SCAN 0.39 eV (18%). At the Si and Ge of a channel, its barriers counted from H₂ in the gas were on average 0.33 eV too low (21%), and its energies to free an H atom 0.48 eV too high (18%). Some of the measured barriers count from H₂ dissolved in the oxide, which could move that first error by 0.1 eV (6%) either way. Those are all in Si, SiGe, SiC or SiO₂, and no other material's, passivant's or step's energy was checked. In 162 cases drawn at random, a wider search from another seed found a top over 0.1 eV lower in r²SCAN for 11, by up to 1.05 eV (65% of its barrier). In 124 cases, VASP's r²SCAN barrier on the same structures differed by 0.01 eV on average (0.9%).", "notes": ["In HSE06 the path passes a well of at least 0.44 eV, so it is more than one step, and only one of its tops was climbed.", "In r²SCAN the path passes a well of at least 0.34 eV, so it is more than one step, and only one of its tops was climbed."], "conventions": "The reaction energy is the end's less the start's. Each is this route's own local minimum, with the reactants or the products side by side, and their lowest form can lie well under it. Atoms keep their numbers in the clean stack, but for added ones and the site's own H, which follow those, and z runs across the layers. Each near atom is given in one periodic image, so a bond may cross the cell's edge. An IAO charge is an atom's charge in our DFT code's intrinsic atomic orbitals.", "bonds_in_HSE06": {"broken": ["Si171–N189", "H284–H285"], "formed": ["Si171–H284", "N189–H285"]}, "barrier_eV": {"HSE06": 1.88, "HISS": 2.08, "r²SCAN": 1.89, "r²SCAN+rVV10": 1.89, "RPBE": 1.65}, "reverse_barrier_eV": {"HSE06": 1.18, "HISS": 1.42, "r²SCAN": 1.14, "r²SCAN+rVV10": 1.12, "RPBE": 0.89}, "reaction_energy_eV": {"HSE06": 0.7, "HISS": 0.66, "r²SCAN": 0.75, "r²SCAN+rVV10": 0.77, "RPBE": 0.76}, "eV over the neutral site alone and H₂ in the gas": {"start": {"HSE06": 0.59, "HISS": 0.52, "r²SCAN": 0.58, "r²SCAN+rVV10": 0.48, "RPBE": 0.99}, "top": {"HSE06": 2.47, "HISS": 2.59, "r²SCAN": 2.47, "r²SCAN+rVV10": 2.37, "RPBE": 2.63}, "end": {"HSE06": 1.3, "HISS": 1.18, "r²SCAN": 1.33, "r²SCAN+rVV10": 1.24, "RPBE": 1.74}}, "agreement_of_the_functionals": {"spread_of_the_barrier": "0.43 eV, or 23% of HSE06's barrier", "all_give_the_reaction_energy_one_sign": true}, "paths": {"HSE06": {"distance_along_it_angstrom": [0.0, 1.53, 3.06, 4.53, 6.39, 7.86, 9.42], "uncorrected_energy_eV": [0.0, 0.15, 0.53, 0.09, 1.89, 1.56, 0.7], "lengths_angstrom": {"Si171–N189": [1.77, 1.78, 1.98, 1.99, 1.99, 2.66, 3.29], "Si171–H284": [3.94, 3.51, 3.27, 3.23, 1.84, 1.48, 1.43], "N189–H285": [2.48, 2.19, 1.03, 1.03, 1.03, 1.01, 1.01], "H284–H285": [0.74, 0.74, 1.89, 2.39, 2.18, 2.18, 2.1]}}, "r²SCAN": {"distance_along_it_angstrom": [0.0, 1.62, 3.05, 4.41, 6.18, 7.53, 9.25], "uncorrected_energy_eV": [0.0, 0.21, 0.44, 0.1, 1.91, 1.71, 0.75], "lengths_angstrom": {"Si171–N189": [1.78, 1.79, 1.98, 2.0, 2.01, 2.53, 3.3], "Si171–H284": [3.94, 3.36, 3.31, 3.18, 1.83, 1.5, 1.43], "N189–H285": [2.47, 2.06, 1.03, 1.03, 1.03, 1.02, 1.01], "H284–H285": [0.74, 0.74, 2.03, 2.38, 2.2, 2.23, 2.12]}}}, "hydrogen's_vibrations_in_r²SCAN": {"moving_atoms_with_all_others_held": ["H284", "H285"], "harmonic_modes_per_cm": {"start": [290, 367, 548, 644, 693, 4406], "top": [556, 1061, 1133, 1338, 1537, 3111], "end": [638, 753, 796, 1100, 2543, 3405], "H₂ in the gas": [4437]}, "note": "The top's unstable mode needs atoms that are held here, so it isn't among these, and the top's zero-point term keeps a mode too many.", "zero_point_energy_to_add_eV": {"barrier": {"H": 0.111, "D": 0.078}, "top_over_H₂_in_the_gas": {"H": 0.27, "D": 0.19}, "reverse_barrier": {"H": -0.031, "D": -0.022}, "reaction_energy": {"H": 0.142, "D": 0.1}}}, "rates": {"about": "Estimates as (kT/h) exp(−barrier/kT), with any zero-point term above, and with no entropy or tunnelling. They are for atoms that already lie as at that end, so the supply of a reactant isn't in them. A barrier under 0.15 eV has none, nor has a path with no top between its ends, or an end that is held or that lies over a dip. The isotope ratio is from the harmonic partition functions of the modes above. An error of 0.1 eV is a factor of 18 at 125 °C, and of 6 at 400 °C.", "forward at 125 °C": {"log10_per_second": {"HSE06": -12.3, "HISS": -14.8, "r²SCAN": -12.4, "r²SCAN+rVV10": -12.4, "RPBE": -9.4}, "spread_in_decades": 5.4, "rate_over_that_with_D_for_every_moving_H": 0.6}, "forward at 400 °C": {"log10_per_second": {"HSE06": -1.8, "HISS": -3.3, "r²SCAN": -1.8, "r²SCAN+rVV10": -1.8, "RPBE": 0.0}, "spread_in_decades": 3.3, "rate_over_that_with_D_for_every_moving_H": 0.9}, "reverse at 125 °C": {"log10_per_second": {"HSE06": -1.6, "HISS": -4.7, "r²SCAN": -1.1, "r²SCAN+rVV10": -0.9, "RPBE": 2.0}, "spread_in_decades": 6.7, "rate_over_that_with_D_for_every_moving_H": 1.4}, "reverse at 400 °C": {"log10_per_second": {"HSE06": 4.5, "HISS": 2.7, "r²SCAN": 4.8, "r²SCAN+rVV10": 5.0, "RPBE": 6.7}, "spread_in_decades": 4.0, "rate_over_that_with_D_for_every_moving_H": 1.2}}, "electrons_in_HSE06": {"gap of 4H-SiC, eV": 3.13, "start": {"iao_charges": {"H284": 0.07, "H285": -0.03, "Si171": 1.16, "N189": -1.11}}, "top": {"iao_charges": {"H284": -0.25, "H285": 0.33, "Si171": 1.08, "N189": -0.93}, "localised orbitals over the valence edge of 4H-SiC": [{"eV": 0.93, "spin": "both", "filling": 1.0, "largest_shares": {"C181": 0.28, "H284": 0.18, "C155": 0.1, "Si168": 0.06}}]}, "end": {"iao_charges": {"H284": -0.13, "H285": 0.31, "Si171": 0.88, "N189": -1.04}, "localised orbitals over the valence edge of 4H-SiC": [{"eV": -0.36, "spin": "both", "filling": 1.0, "largest_shares": {"N189": 0.14, "H284": 0.08, "C153": 0.05, "C152": 0.05}}]}}, "ends_in_HSE06": {"start": [{"atom": "H284", "bonds_angstrom": {"H285": 0.744}}, {"atom": "H285", "bonds_angstrom": {"H284": 0.744}}, {"atom": "Si171", "bonds_angstrom": {"N189": 1.775, "C153": 1.88, "C155": 1.882, "C156": 1.929}, "bond_angles_degrees": [107.3, 107.8, 107.8, 109.5, 110.9, 113.3]}, {"atom": "N189", "bonds_angstrom": {"Si211": 1.756, "Si195": 1.757, "Si171": 1.775}, "bond_angles_degrees": [106.1, 108.2, 135.5]}], "end": [{"atom": "H284", "bonds_angstrom": {"Si171": 1.429}}, {"atom": "H285", "bonds_angstrom": {"N189": 1.01}}, {"atom": "Si171", "bonds_angstrom": {"H284": 1.429, "C153": 1.859, "C155": 1.876, "C156": 1.884}, "bond_angles_degrees": [100.8, 105.6, 108.7, 112.5, 113.9, 114.0]}, {"atom": "N189", "bonds_angstrom": {"H285": 1.01, "Si211": 1.698, "Si195": 1.746}, "bond_angles_degrees": [115.3, 116.7, 124.5]}]}, "near_atoms_in_HSE06_angstrom": {"start": {"H285": [-0.8, -1.85, 0.41], "N189": [-1.08, 0.52, -0.26], "O241": [1.84, -0.68, -0.41], "H284": [-0.62, -1.88, 1.13], "Si195": [-0.59, 2.16, 0.16], "Si171": [-1.15, 0.41, -2.03], "Si211": [-2.06, -0.06, 1.07], "O255": [0.77, 2.64, -0.58], "O238": [-0.15, 2.17, 1.69], "C155": [0.1, -0.84, -2.68], "Si204": [2.36, -1.84, 0.62], "O234": [-1.55, -0.6, 2.54], "O254": [1.34, -2.4, 1.79], "Si168": [-0.52, -2.62, -2.25], "O278": [-2.67, 1.37, 1.59], "C156": [-0.75, 2.15, -2.75], "O282": [-3.4, -0.88, 0.58], "N185": [-1.99, 3.13, -0.32], "C153": [-2.85, -0.09, -2.68], "C181": [-2.06, -3.1, -0.97], "H182": [-2.13, -3.17, 0.1], "Si205": [-3.33, 2.46, 0.57], "Si178": [-3.11, -1.97, -2.25], "Si172": [-2.0, 3.41, -2.07], "Si140": [0.12, -0.8, -4.62], "Si141": [-0.73, 2.16, -4.64], "O264": [-0.17, -4.31, 2.85], "Si138": [-2.84, -0.06, -4.63]}, "top, those over 0.1 Å from the start": {"H285": [0.0, 0.0, 0.0], "N189": [-0.89, 0.51, -0.11], "H284": [-1.24, -1.34, -1.19], "Si195": [-0.56, 2.28, 0.21], "Si171": [-1.12, 0.27, -2.08], "O238": [-0.15, 2.34, 1.74], "C155": [0.21, -0.81, -2.81], "O254": [1.23, -2.38, 1.73], "Si168": [-0.57, -2.51, -2.12], "C181": [-2.23, -3.34, -0.85], "H182": [-2.36, -3.45, 0.22], "Si178": [-3.12, -2.03, -2.14]}, "end, those over 0.1 Å from the start": {"H285": [0.25, 0.02, 0.51], "N189": [-0.51, 0.57, 0.88], "H284": [-1.27, 0.37, -0.91], "Si195": [-0.52, 2.26, 0.41], "Si171": [-1.17, 0.41, -2.34], "Si211": [-1.99, -0.07, 1.43], "O255": [0.77, 2.53, -0.55], "O238": [-0.4, 3.06, 1.79], "C155": [0.13, -0.87, -2.79], "O234": [-1.74, -0.8, 2.85], "O254": [1.26, -2.4, 1.73], "O278": [-2.73, 1.35, 1.7], "C156": [-0.72, 2.17, -2.86], "O282": [-3.17, -0.87, 0.59], "N185": [-1.96, 2.92, -0.36], "C153": [-2.88, -0.11, -2.82], "C181": [-1.98, -3.04, -0.99], "H182": [-2.0, -3.04, 0.1], "O264": [-0.11, -4.31, 3.05]}}, "other_routes_in_r²SCAN": ["Its top lies 0.76 eV under the given one's, and in it Si168–C181 also breaks, Si171–N189 doesn't change as named, Si168–H284 also forms and Si171–H284 doesn't change as named."], "run_times": ["r²SCAN relaxation in our DFT code (283 atoms): 42 s on 16 vCPUs (AMD EPYC).", "r²SCAN single point with a search for lower states in our DFT code, 4 runs (283 to 285 atoms): 96 to 268 s each on 16 vCPUs (AMD EPYC).", "sketches of the reaction's routes from a model of springs: 4 s on 2 vCPUs (AMD EPYC).", "searches for saddles and their ends with a learned potential, and not DFT (285 atoms): 71 s on one shared H100.", "r²SCAN single point in our DFT code, 3 runs (285 atoms): 43 to 54 s each on 16 vCPUs (AMD EPYC).", "r²SCAN relaxation of a reaction's end in our DFT code, 6 runs (285 atoms): 100 to 143 s each on 16 vCPUs (AMD EPYC).", "search of the reaction's routes with the learned potential PET-MAD (285 atoms): 1,695 s on 16 vCPUs (AMD EPYC).", "r²SCAN elastic band in our DFT code, 2 runs (285 atoms): 1,476 to 1,861 s each on 16 vCPUs (AMD EPYC).", "HSE06 relaxation in our DFT code (283 atoms): 272 s on 16 vCPUs (AMD EPYC).", "HSE06 single point with a search for lower states in our DFT code, 3 runs (283 to 285 atoms): 32 to 34 s each on one H100.", "HSE06 relaxation of a reaction's end in our DFT code, 2 runs (285 atoms): 17 to 18 s each on one H100.", "HSE06 elastic band in our DFT code (285 atoms): 136 s on one H200.", "HSE06 single point with a search for lower states in our DFT code (285 atoms): 37 s on one H200.", "HISS single point with a search for lower states in our DFT code, 3 runs (283 to 285 atoms): 50 to 56 s each on one H200.", "HISS single point with a search for lower states in our DFT code (285 atoms): 65 s on one H100.", "RPBE single point with a search for lower states in our DFT code, 4 runs (283 to 285 atoms): 100 to 116 s each on 16 vCPUs (AMD EPYC).", "r²SCAN+rVV10 single point with a search for lower states in our DFT code, 4 runs (283 to 285 atoms): 126 to 272 s each on 16 vCPUs (AMD EPYC).", "r²SCAN displacements of hydrogen in our DFT code, 3 runs (285 atoms): 322 to 387 s each on 16 vCPUs (AMD EPYC)."]}